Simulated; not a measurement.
{"formula": "Y2GeTe4", "space_group": "C2/m", "property": "lattice thermal conductivity", "of": {"temperature_K": 600}, "method": {"name": "the phonons' Boltzmann equation with three-phonon, four-phonon and isotope scattering, and wave-like tunnelling between branches, on forces from r²SCAN+rVV10", "program": "The DFT code, phono3py 4.13 and FourPhonon 1.3, with our own scripts for the force constants", "known_error": "In our tests near 300 K, some in PBEsol, crystals that were too anharmonic for this method or had imaginary modes came out at 0.3 to 4 times the measured value."}, "notes": ["The crystal is taken as perfectly ordered, and any mixing of its elements on one kind of site, as in a solid solution, would usually lower the conductivity, and greatly if their masses differ widely.", "An element's sites are numbered in the order in which the structure lists them.", "Wavevectors q are in the reciprocal axes of the conventional cell.", "The values leave out spin–orbit coupling.", "The remaining notes are on the crystal's structure and ground state.", "Without spin–orbit coupling, a narrow gap in r²SCAN+rVV10 of a compound of Sb, Te, Hg or Tl can be too wide as well as too narrow.", "With spin–orbit coupling a gap in r²SCAN+rVV10 is usually too narrow, so it needn't be nearer the real one than the gap without."], "caution": "Some of these results are doubtful; see the notes after them.", "structure": {"cell": {"a": 15.7, "b": 4.319, "c": 7.574, "beta": 117.35}, "sites": [["Y", "4i", 0.2629, 0, 0.2776], ["Ge", "2a", 0, 0, 0], ["Te", "4i", 0.1155, 0, 0.4425], ["Te", "4i", 0.371, 0, 0.0257]], "relaxed_in": "r²SCAN+rVV10", "starting_structure": "a calculated one from the Alexandria database"}, "values": {"conductivity_W_per_m_K": null}, "ground_state": {"method": "r²SCAN+rVV10", "program": "dft", "energy_above_hull_meV_per_atom": 72, "magnetic_order": "none"}, "notes_on_the_results": {"notes": ["The conductivity isn't settled, since in displacements as large as thermal motion's at 600 K the cubic forces are 31.2% of the harmonic ones, and we trust force constants of the lattice at rest only up to 30%. The fitted force constants give no imaginary phonon.", "Its phonons' widths are on average 15.3% of their frequencies, counting none as over 100%, where we trust this perturbation theory only up to 8%. Without four-phonon scattering, whose calculated rates are unsure once they are so high, the mean width would be 9.0%. The solution itself came to 0.51 W/(m K), as a mean over directions. That and the figures below may be far off, and count as no values. In our tests, crystals that were too anharmonic mostly came out at 0.4 to 0.9 times their measured conductivities, but CuI at 4 times. The force constants were fitted to the forces in 206 randomly displaced supercells, with Born charges found by perturbation theory with r²SCAN.", "By direction, the solution came to 0.47 W/(m K) along a, 0.56 along b and 0.47 along c, and its principal values are 0.46, 0.50 and 0.56. The lowest lies 31° from a.", "The heat capacity is 1.26 MJ/(m³ K). In displacements as large as classical thermal motion's, the cubic forces are 31% of the harmonic ones. The strongest bonds set that figure, which says little of a loosely held atom. Over all the modes, most of which carry little heat, the phonons' widths are on average 15.3% of their frequencies, and would be 9.0% without four-phonon scattering. Four-phonon collisions make 25% of the scattering of those that carry the heat.", "Half of the heat is carried by phonons below 30 cm⁻¹, and nine tenths below 117, in a spectrum that reaches 198. Half is carried by free paths of over 4.8 nm, in modes that hold 0.99% of the heat capacity. Half is carried by phonons that are faster than 1.7 km/s, and half by those that live longer than 2.5 ps. These medians follow whichever modes still carry the heat, so more scattering can raise them.", "By frequency, in steps of 20 cm⁻¹ from zero, the shares of the heat are 31, 32, 12, 7, 5, 3, 1 and 4%, with 5% above 160. By branch, counted from the lowest at each wavevector, the first 6 carry 20, 31, 21, 3, 3 and 2%, and the other 15 together 20%.", "These are the 8 modes with the largest shares of the heat on this mesh of 1,530 wavevectors, each with its number of equivalent wavevectors, its frequency, speed and lifetime, and their joint share: branch 2 at q = (1/5, 0, −1/9), ×2, 10 cm⁻¹, 1.8 km/s, 52 ps, 2.6%; branch 3 at q = (0, 0, 1/9), ×2, 18 cm⁻¹, 3.2 km/s, 15 ps, 2.5%; branch 2 at q = (0, 1/17, 1/9), ×4, 15 cm⁻¹, 2.0 km/s, 17 ps, 1.8%; branch 3 at q = (0, 1/17, 0), ×2, 16 cm⁻¹, 3.5 km/s, 9.4 ps, 1.7%; branch 3 at q = (1/5, 0, 0), ×2, 15 cm⁻¹, 3.1 km/s, 12 ps, 1.6%; branch 3 at q = (1/5, 0, −1/9), ×2, 19 cm⁻¹, 3.5 km/s, 7.8 ps, 1.6%; branch 3 at q = (1/5, 1/17, −1/9), ×4, 24 cm⁻¹, 3.2 km/s, 5.8 ps, 1.6%; branch 2 at q = (0, 0, 1/9), ×2, 11 cm⁻¹, 2.1 km/s, 21 ps, 1.4%. The modes nearest Γ also stand for the longer waves that the mesh misses, so their shares, and those of the lowest frequencies, depend on the mesh. The four-phonon rates are sampled at random, so the lifetime and share of a mode that is scattered mostly that way can be far off.", "It would be 25% higher without four-phonon scattering, the same with one isotope of each element, and the same by relaxation times, which treat every collision as resisting the flow. Tunnelling between modes gives 44% of it, or 0.22 W/(m K), which is left out of the shares of the heat above. Our own correction for the longest sound waves, which phono3py's mesh samples poorly, gives 7% of the conductivity. In grains of 100 nm, whose walls scatter every phonon, it is 0.47 W/(m K), or 92% as much. That includes 0.22 W/(m K) of tunnelling, which was calculated again with the walls' scattering added to the modes' widths. Of the heat in those grains, tunnelling aside, half is carried below 34 cm⁻¹ and nine tenths below 138, and the lowest three branches carry 68%. With tunnelling, the conductivity within such a grain is 0.44 W/(m K) along a, 0.53 along b and 0.42 along c. Tunnelling isn't calculated again for the mean values without four-phonon scattering and with one isotope of each element, but is held at 0.22 W/(m K).", "By the fitted force constants, the lowest optical mode at Γ is 41 cm⁻¹, moving the atoms mostly along b, with 89% of its kinetic energy on Ge; and the lowest mode of the waves that double the cell, at q = (1, 0, 1/2), is 17 cm⁻¹, moving the atoms mostly along b, with 45% of its kinetic energy on Te (26% on Te1 and 20% on Te2), 36% on Ge and 19% on Y. Under 40 cm⁻¹ the fit can be off by tens of cm⁻¹, and can hide a weak instability. A mode can be low because its atoms are heavy, so these shares needn't show which atom is held most loosely.", "At 600 K its phonons are strongly damped. Heat then also shifts their frequencies, which is left out, and can change the value by a third or more.", "A separate calculation of its harmonic spectrum, by frozen waves, found no imaginary mode at its own wavevectors."]}, "run_times": {"this_property": ["Drawing of randomly displaced supercells: 1 s on 4 vCPUs (AMD EPYC).", "r²SCAN+rVV10 single point, 134 runs: from 5 s to 22 s (both of those: 28 atoms, 2×2×2 k-mesh) on 16 vCPUs, summing to 24 min.", "r²SCAN+rVV10 single point, 76 runs: from 7 s (21 atoms, 2×2×2 k-mesh) to 13 s (35 atoms, 4 k-points) on 4 vCPUs (AMD EPYC), summing to 13 min.", "r²SCAN DFPT permittivity and Born charges with their ground state (7 atoms, 96 k-points, further k-points of its own for the field's response): 31 s on 16 vCPUs (AMD EPYC).", "phono3py and FourPhonon, phonon Boltzmann transport with three-phonon scattering and randomly sampled four-phonon processes, after a fit of force constants to given forces (7 atoms, 1,530 three-phonon q-points): 6.9 min on 16 vCPUs (AMD EPYC).", "Together these used 9.2 vCPU-hours."]}}